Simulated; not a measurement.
{"formula": "TiPtSn", "space_group": "F-43m", "property": "Raman spectrum", "method": {"name": "harmonic modes at Γ, from force constants, Born charges and Raman tensors by perturbation theory in r²SCAN, with Placzek's formula for a powder's areas at 532 nm and 300 K, off resonance", "program": "The DFT code, with our own scripts for the modes, their symmetries and their areas", "known_error": "In our tests on 40 insulators, half of 110 measured Raman lines were met within 1.4%, and nine in ten within 7%; the line of largest area was the one that is measured strongest in 8 of 10 crystals (whose spectra we took from memory), and no efficiency was set against a measured one."}, "notes": ["Strongest means of largest area. Widths aren't calculated, and a narrow line may stand taller.", "Stability away from Γ wasn't calculated.", "The values leave out spin–orbit coupling.", "The remaining notes are on the crystal's structure and ground state.", "In an intermetallic compound, boride, carbide or silicide of a transition metal, the gap in r²SCAN can be too wide as well as too narrow.", "With spin–orbit coupling a gap in r²SCAN is usually too narrow, so it needn't be nearer the real one than the gap without."], "caution": "Some of these results are doubtful; see the notes after them.", "structure": {"cell": {"a": 6.188}, "sites": [["Ti", "4a", 0, 0, 0], ["Pt", "4c", 0.25, 0.25, 0.25], ["Sn", "4b", 0.5, 0.5, 0.5]], "relaxed_in": "r²SCAN", "starting_structure": "a measured one from the Crystallography Open Database"}, "values": {"lines_allowed_by_symmetry": 2, "strongest_line_cm-1": 217, "strongest_line_percent_of_area": 95, "strongest_line_efficiency_1e-9_per_cm_per_sr": 12000, "total_efficiency_1e-9_per_cm_per_sr": 13000, "lines": [{"frequency_cm-1": 182, "symmetry": "T2", "area_percent_of_strongest": 6, "kinetic_energy_and_motion": "Sn 62%, Pt 38%"}, {"frequency_cm-1": 217, "symmetry": "T2", "area_percent_of_strongest": 100, "kinetic_energy_and_motion": "Ti 87%"}], "optical_modes_by_where_symmetry_allows_them": {"Raman and infrared": "2T2"}, "mean_electronic_permittivity": 18.22}, "ground_state": {"method": "r²SCAN", "program": "dft", "energy_above_hull_meV_per_atom": 0, "magnetic_order": "none"}, "notes_on_the_results": {"notes": ["With a least direct gap of only 1.67 eV in r²SCAN, the Raman strengths are rough, and in our test a gap of 1.2 eV gave ZnO the wrong strongest line. They grow fast as a gap narrows, so any error in the gap shows in them, and a laser of 2.33 eV that is near the real gap, or above it, gives other strengths, by resonance.", "Polar modes are given at their transverse frequencies, with only the Raman area that is scattered within about 15 cm⁻¹ of those. Their longitudinal and oblique waves scatter at other frequencies, up to 239 cm⁻¹, and are left out of the lines, the total and the shares."]}, "run_times": {"this_property": ["r²SCAN DFPT Γ-point phonons, permittivity and Born charges with their ground state (3 atoms, 6×6×6 k-mesh, 6×6×6 k-mesh for the density and further k-points of its own for the field's response): 13 s on 4 vCPUs (AMD EPYC).", "r²SCAN DFPT Raman tensors and χ⁽²⁾ with their ground state (3 atoms, 6×6×6 k-mesh, 8×8×8 k-mesh for the density and further k-points of its own for the field's response): 12 s on 16 vCPUs (AMD EPYC).", "Together these used 4.1 vCPU-minutes."]}}